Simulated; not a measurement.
{"material": "amorphous Si₆₃Zn₂₅Al₁₂ oxide", "nominal_atomic_percent": {"Al": 4.46, "O": 62.83, "Si": 23.42, "Zn": 9.29}, "how_its_cells_were_made": "The learned potential PET-MAD-S 1.6 cooled 6 melts of about 99 atoms (starting temperature 3900 to 4500 K) at 86 to 98 K/ps, with its pressure corrected to DFT's, to 45% of their starting temperature, and then to 300 K in a few ps. VASP, in r²SCAN+rVV10 without spin, then relaxed each glass's atoms and volume at 0 K. Springs kept the hot anions from pairing. So fast a quench leaves more disorder than a real glass has, and the composition may really crystallise or unmix.", "cell": "Number 4 of 6. One cell's values scatter about the glass's.", "atoms_in_the_cell": {"Al": 6, "O": 64, "Si": 23, "Zn": 9}, "structure": {"method": "A learned potential's quench, last relaxed in r²SCAN+rVV10 by our DFT code.", "cubic_cell_side_angstrom": 11.248, "positions_angstrom": {"Al": [[10.46, 6.99, 8.98], [10.64, 9.25, 2.14], [1.75, 3.02, 0.59], [4.12, 6.25, 2.47], [4.27, 1.33, 8.25], [5.37, 10.54, 6.34]], "O": [[6.58, 10.95, 0.07], [3.15, 3.32, 10.91], [1.82, 4.14, 8.83], [3.79, 6.38, 0.77], [9.8, 6.19, 5.45], [4.71, 4.88, 3.38], [0.51, 4.31, 0.68], [4.5, 10.14, 2.52], [10.96, 8.32, 10.08], [6.43, 2.29, 10.88], [10.2, 0.14, 5.79], [1.12, 6.84, 8.55], [0.39, 1.98, 3.59], [0.71, 8.68, 3.07], [2.34, 6.48, 2.96], [9.32, 3.09, 3.63], [4.66, 0.58, 9.76], [4.2, 3.13, 8.47], [6.21, 1.74, 7.95], [6.94, 3.68, 4.37], [7.67, 1.06, 3.69], [4.58, 1.01, 1.11], [10.66, 2.74, 5.93], [1.11, 1.45, 0.29], [7.65, 7.34, 6.45], [4.89, 1.57, 3.86], [2.59, 10.47, 0.68], [3.96, 5.47, 9.54], [8.72, 1.73, 7.29], [7.38, 3.06, 1.9], [10.64, 5.17, 9.0], [9.4, 10.33, 2.75], [1.18, 10.69, 9.81], [2.99, 8.7, 4.32], [7.91, 11.21, 9.02], [10.02, 7.81, 7.5], [6.48, 9.05, 9.4], [9.02, 6.9, 10.13], [8.65, 9.5, 10.86], [1.13, 9.95, 7.49], [5.02, 7.62, 3.09], [9.04, 1.73, 0.32], [11.19, 1.07, 8.01], [0.18, 4.59, 4.17], [6.96, 5.2, 7.98], [0.69, 5.03, 6.67], [2.49, 0.62, 2.8], [6.06, 6.57, 10.72], [4.61, 9.77, 7.69], [5.81, 5.73, 5.64], [8.36, 4.12, 10.84], [4.03, 8.05, 9.79], [2.55, 0.99, 8.13], [7.07, 10.99, 6.5], [1.02, 7.05, 5.08], [2.62, 2.27, 4.88], [5.41, 9.78, 4.76], [11.18, 10.44, 0.9], [9.93, 7.91, 1.28], [9.5, 8.88, 5.25], [5.39, 7.31, 7.69], [4.42, 0.85, 6.37], [4.81, 3.42, 5.74], [2.25, 3.23, 2.32]], "Si": [[4.47, 8.96, 3.7], [7.82, 2.77, 0.35], [9.19, 7.56, 6.12], [3.53, 11.21, 1.75], [10.22, 1.42, 6.77], [1.18, 11.12, 0.14], [2.01, 2.04, 3.4], [3.31, 4.01, 9.49], [1.75, 7.76, 3.82], [4.49, 6.6, 10.59], [4.19, 1.99, 5.21], [6.46, 6.38, 6.96], [5.11, 8.58, 8.67], [0.87, 5.26, 8.26], [0.11, 5.75, 5.37], [5.53, 0.94, 11.03], [10.73, 3.06, 4.35], [7.37, 10.16, 10.13], [7.47, 0.78, 7.69], [1.26, 0.14, 8.3], [5.55, 4.46, 4.66], [7.76, 2.68, 3.41], [9.59, 8.19, 11.0]], "Zn": [[8.88, 10.78, 4.51], [10.89, 9.63, 6.39], [9.42, 0.3, 1.34], [1.22, 5.02, 2.33], [1.42, 8.7, 9.06], [5.96, 3.62, 7.76], [10.25, 4.4, 10.81], [7.46, 5.66, 9.96], [6.0, 0.14, 3.47]]}}, "density": {"method": "The volume that VASP's r²SCAN+rVV10 gave after the learned potential's quench.", "known_error": "It was 4% from the measured density (root mean square) in 45 oxide glasses and dense films.", "g_per_cm3": 2.82}, "thermal_conductivity": {"method": "Calculated by the harmonic theory of Allen and Feldman, in r²SCAN+rVV10 without spin, by our plane-wave PAW DFT code. That relaxed the cell's atoms again at its volume, to 0.003 eV/Å, and found its force constants by perturbation theory, at 500 eV and Γ. They were interpolated to 4×4×4 wavevectors, with the long-ranged forces of the Born charges. A mode's diffusivity sums its couplings to the others by the heat flux, and we gave that sum's delta function a Gaussian's standard deviation of 1.4 meV, which is four spacings of the lower half of the modes. The modes have Bose–Einstein statistics, and the structure is frozen at every temperature. Anharmonicity, the long free paths of sound waves, any electrons' heat and a film's interfaces are left out.", "known_error": "It usually reads low, and it failed its check on films. For about 55 bulk oxide glasses at room temperature, it gave a median 0.8 of the measured value, and 0.65 to 1.1 for eight in ten. About a quarter of those were measured as diffusivities, which we multiplied by our own heat capacities. For 19 oxide and nitride films the median was 0.8 too, but that range was 0.5 to 1.6, and it predicted the changes between one laboratory's films no better than assuming none. In–Zn and In–Ga–Zn oxides read 0.45 to 0.75, and no oxide of Hf or Zr could be checked. Other temperatures are nearly unchecked, and the cold values can be much lower still, as Si₃N₄'s was at 100 K.", "at_300_k_w_per_m_k": 0.842, "along_x_y_and_z_at_300_k_w_per_m_k": [0.891, 0.824, 0.81], "by_temperature_w_per_m_k": {"100 K": 0.428, "150 K": 0.59, "200 K": 0.702, "250 K": 0.782, "300 K": 0.842, "400 K": 0.923, "500 K": 0.973, "600 K": 1.01}, "notes_on_the_results": {"cautions": ["It had an imaginary mode of 7.4 cm⁻¹ at Γ, and was pushed along that and relaxed again."]}}, "dielectric_response": {"method": "Perturbation theory in r²SCAN+rVV10 by our DFT code, on a shifted 2×2×2 mesh, with the ions' part from the harmonic modes at Γ. One soft mode can dominate that part in a cell.", "known_error": "These weren't themselves checked against measurements. In 356 oxide cells both constants were a median 2% above those of a method in VASP, whose static constant erred by about 25% against measured oxides. That one was 1.6 to 1.8 times too high for five of nine films with much La or Zr, and only 0.4 to 0.6 of the four highest measured constants, those of Nb₂O₅, SrTa₂O₆, LaLuO₃ and a bismuth borate.", "electronic_dielectric_constant": 2.43, "static_dielectric_constant": 6.27, "mean_born_charges_e": {"Al": 2.67, "O": -1.68, "Si": 3.18, "Zn": 2.01}}, "run_times": ["r²SCAN+rVV10 relaxation, perturbation theory with a field and Allen–Feldman sums in our DFT code (102 atoms): 990 s on 16 vCPUs (AMD EPYC)."]}